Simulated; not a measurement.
{"formula": "TiH2", "space_group": "Fm-3m", "property": "plasma frequency and Fermi velocity", "method": {"name": "r²SCAN", "program": "The DFT code and BoltzTraP2 26.3.1", "known_error": "In our tests on 28 metals, its plasma frequencies missed the measured ones by 13% in the median and were mostly too high, most of all in the magnets Fe and FeSn, at 1.7 and 2.6 times the measured."}, "notes": ["BoltzTraP2 interpolated the bands from 286 irreducible k-points. The sums over the Fermi surface are at 300 K, without spin–orbit coupling. The plasma frequency is Drude's, unscreened. All electrons are taken to have one mean free path λ, which isn't calculated. Correlations that make electrons heavier are left out.", "These are the figures of the magnetic order that is given, and can change much with that order."], "caution": "The crystal's structure or ground state is in some doubt; see the notes after the results.", "structure": {"cell": {"a": 4.405}, "sites": [["Ti", "4a", 0, 0, 0], ["H", "8c", 0.25, 0.25, 0.25]], "relaxed_in": "r²SCAN", "starting_structure": "a calculated one from the Materials Project"}, "values": {"plasma_frequency_eV": 3.08, "rms_fermi_velocity_1e5_m_per_s": 2.31, "resistivity_times_mean_free_path_1e-16_ohm_m2": 13.0, "spin_polarisation_of_current_percent": 3}, "ground_state": {"method": "r²SCAN", "program": "dft", "energy_above_hull_meV_per_atom": 0, "magnetic_order": "ferromagnetic", "kind_of_order_is_decided_in_this_method": false}, "notes_on_the_results": {"notes": ["The mean plasma frequency is 2.21 eV for the majority spin and 2.14 eV for the minority spin, which add in squares. In these sums the two spins have 0.26 and 0.22 states per eV and atom, with root-mean-square velocities of 2.25 and 2.39 × 10⁵ m/s. With one relaxation time, the current's spin polarisation is 3%, in favour of the majority spin.", "The remaining notes are on the crystal's structure and ground state.", "The magnetic order is undecided, since the lowest states are too close to rank with confidence. DFT often gives a metal weak moments that the real one lacks, so this one's may not be real."]}, "run_times": {"this_property": ["r²SCAN single point with band energies, 3 runs (3 atoms, 21×21×21 k-mesh, spin-polarised): from 12 s (bands at 120 k-points) to 14 s (bands at 320 k-points) on 4 vCPUs (AMD EPYC), summing to 39 s.", "BoltzTraP2, band interpolation and Boltzmann transport, 2 runs (3 atoms, 8 bands): 9 s (120 irreducible k-points) and 9 s (286 irreducible k-points) on 4 vCPUs (Intel Xeon).", "Together these used 3.8 vCPU-minutes."]}}